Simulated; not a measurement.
{"molecule": "FeI2(CO)3", "what": "The cross section and rate for the ionisation of tricarbonyldiiodoiron by electrons, with its polarisability, in the gas", "formula": "C3FeI2O3", "ligands": {"CO": "carbonyl"}, "about": "Each species is calculated as one molecule in vacuum, in its lowest form found. Molecules are chosen to fill series, and some have never been made.", "series": ["The ions of Fe(CO)3X2, in the gas", "The ions of FeIₙ(CO)3, in the gas", "The ions of FeI2(CO)ₙ, in the gas"], "method": {"structure": "The lowest form found of the neutral, a triplet, from starts that the learned potential OrbMol-v2 proposed. It was relaxed in ωB97X-D3(BJ), in PySCF.", "cross_section": "The binary-encounter-Bethe (BEB) model of Kim and Rudd (Phys. Rev. A 50, 3954), a formula with no fitted constant, on the binding and kinetic energies of Hartree–Fock orbitals from PySCF 2.15.1. Those are in def2-TZVP. The level with the largest share (53%) of the orbital that ωB97X-D3(BJ)'s ion lacks is moved to ωB97M-V's vertical ionisation energy, as is any that lies above that, and the others keep Hartree–Fock's energies, which are often too deep. The rates depend strongly on those levels, so they're rougher than the peak. It's the total over all the ions that a collision gives, but leaves out excitation followed by autoionisation. Orbitals of like energies are listed together. Atoms beyond Ne have that basis uncontracted, and SBKJC core potentials, after Huo and Kim (Chem. Phys. Lett. 319, 576). Ionisation from those cores is left out.", "on_G₀W₀'s_levels": "The same sum, on ωB97X-D3(BJ)'s orbitals in that basis, with their binding energies from PySCF's G₀W₀ (density-fitted, by analytic continuation), and with no level moved. Each estimates a band of the photoelectron spectrum, without spin–orbit coupling, though beyond about 20 eV a real band often breaks up into satellites. Levels that DFT puts deeper than 40 eV only keep DFT's energies, and are marked so. A level's make-up is Löwdin's, in the free atoms' orbitals. Each spin has levels of its own, which only roughly stand for the ion's multiplets.", "dipole_and_polarisability": "ωB97M-V without its VV10 term, in PySCF, with all electrons in x2c-TZVPPall and diffuse functions. The polarisability is the electronic part alone, from the dipole in small static fields."}, "checks_against_measurements": ["On 1 measured peak cross section of a transition metal's compound, BEB on Hartree–Fock's levels is off by 0.30 Å² (2.0%), but that is too few to judge. BEB on G₀W₀'s levels is off by 9.7%.", "The rates, and the cross sections away from the peak, aren't checked.", "On 23 measured first photoelectron bands of transition metals' compounds (mostly closed shells), G₀W₀ is off by a mean of 0.25 eV (2.6%) and at most 0.7 eV, which passes the limit of 5% that was set beforehand. Their deeper levels aren't checked.", "On 16 measured polarisabilities (of hydrides, halides, three metallocenes and OsO4), ωB97M-V is off by a mean of 0.31 Å³ (3.6%), which passes the limit of 6% that was set beforehand, as do its trends. It had no case like this one, so this counts as unchecked."], "doubts": ["Some of these results are doubtful; see the notes after them."], "vertical_ionisation_energy_eV": {"ωB97M-V": 8.57, "PBE0-D3(BJ)": 8.21, "r²SCAN-D4": 8.01, "B2GP-PLYP-D3(BJ)": 8.44}, "Hartree–Fock_orbitals_[binding_eV,kinetic_eV,electrons]": [[9.7, 15.0, 2], [9.8, 18.1, 1], [9.8, 26.6, 1], [9.9, 20.3, 2], [10.0, 13.5, 2], [10.9, 16.9, 2], [11.1, 30.3, 1], [11.2, 23.9, 1], [14.2, 161.8, 1], [15.1, 160.5, 1, "moved to the ionisation energy"], [16.6, 124.4, 1], [16.6, 152.5, 1], [17.4, 156.5, 1], [18.4, 51.7, 3], [18.5, 169.3, 1], [18.8, 54.9, 6], [19.0, 66.9, 1], [19.3, 81.9, 1], [19.4, 55.6, 3], [19.4, 73.3, 1], [19.9, 87.1, 1], [20.2, 45.8, 1], [20.5, 77.5, 1], [23.1, 55.2, 2], [23.2, 70.9, 2], [23.6, 11.3, 2], [23.7, 67.2, 2], [24.5, 30.1, 2], [42.9, 78.7, 6], [71.7, 103.3, 2], [75.4, 103.3, 1], [77.3, 104.1, 1], [80.7, 105.3, 2], [114.0, 56.1, 1], [119.6, 56.7, 1], [311.0, 436.1, 6], [563.8, 794.4, 6]], "BEB_cross_section_Å²": {"10 eV": 0.163, "12 eV": 2.01, "15 eV": 4.92, "20 eV": 8.64, "30 eV": 14.4, "50 eV": 18.9, "70 eV": 19.8, "100 eV": 19.2, "200 eV": 15.5, "500 eV": 9.38, "1000 eV": 5.78}, "its_peak": {"eV": 72, "Å²": 19.8}, "BEB_rate_coefficient_for_Maxwellian_electrons_m³_per_s": {"kT = 2 eV": {"value": 8.8e-16, "with_the_methods'_highest_and_lowest_ionisation_energies": [8.8e-16, 9e-16]}, "kT = 3 eV": {"value": 6.2e-15, "with_the_methods'_highest_and_lowest_ionisation_energies": [6.2e-15, 6.3e-15]}, "kT = 5 eV": {"value": 3.4e-14, "with_the_methods'_highest_and_lowest_ionisation_energies": [3.4e-14, 3.4e-14]}, "kT = 10 eV": {"value": 1.5e-13, "with_the_methods'_highest_and_lowest_ionisation_energies": [1.5e-13, 1.5e-13]}}, "on_G₀W₀'s_levels": {"G₀W₀_levels_[binding_eV,kinetic_eV,electrons,make-up]": [[8.6, 58.3, 1, "78% I 5p, 22% Fe 3d"], [9.1, 37.1, 1, "89% I 5p"], [9.2, 30.3, 1, "93% I 5p"], [9.2, 41.7, 1, "84% I 5p"], [9.3, 16.5, 2, "95% I 5p"], [9.5, 150.6, 1, "82% Fe 3d"], [9.6, 16.2, 1, "93% I 5p"], [9.6, 18.4, 1, "90% I 5p"], [10.2, 18.2, 1, "88% I 5p"], [10.4, 20.1, 1, "87% I 5p"], [10.4, 122.0, 1, "67% Fe 3d"], [10.5, 64.2, 1, "55% I 5p, 26% Fe 3d"], [10.9, 41.5, 1, "68% I 5p, 23% Fe 3d"], [10.9, 166.4, 1, "86% Fe 3d"], [11.4, 156.2, 1, "82% Fe 3d"], [11.8, 130.8, 1, "66% Fe 3d, 21% I 5p"], [11.9, 172.8, 1, "91% Fe 3d"], [15.8, 52.6, 3, "38% C 2s, 30% C 2p"], [16.3, 73.9, 1, "29% O 2p, 23% Fe 3d"], [17.1, 55.7, 8, "63% O 2p, 29% C 2p"], [17.5, 54.2, 2, "36% O 2p, 24% C 2p"], [17.9, 55.1, 4, "67% O 2p, 29% C 2p"], [20.0, 69.6, 4, "51% O 2p"], [20.5, 11.1, 2, "95% I 5s"], [20.6, 66.3, 2, "48% O 2p"], [20.9, 14.4, 2, "75% I 5s"], [36.2, 79.8, 5, "57% O 2s"], [37.0, 80.1, 1, "57% O 2s"], [63.3, 103.2, 2, "99% Fe 3p", "DFT's"], [64.4, 103.0, 1, "99% Fe 3p", "DFT's"], [66.3, 104.1, 2, "100% Fe 3p", "DFT's"], [67.2, 104.6, 1, "99% Fe 3p", "DFT's"], [99.1, 55.9, 1, "97% Fe 3s", "DFT's"], [101.9, 56.4, 1, "97% Fe 3s", "DFT's"], [284.3, 435.3, 6, "99% C 1s", "DFT's"], [526.8, 793.7, 6, "100% O 1s", "DFT's"]], "BEB_cross_section_Å²": {"10 eV": 0.535, "12 eV": 2.51, "15 eV": 5.43, "20 eV": 9.67, "30 eV": 16.3, "50 eV": 21.4, "70 eV": 22.5, "100 eV": 22.0, "200 eV": 17.9, "500 eV": 10.8, "1000 eV": 6.67}, "its_peak": {"eV": 74, "Å²": 22.6}, "BEB_rate_coefficient_for_Maxwellian_electrons_m³_per_s": {"kT = 2 eV": 1.1e-15, "kT = 3 eV": 7.3e-15, "kT = 5 eV": 3.9e-14, "kT = 10 eV": 1.7e-13}, "agreement": "Its first level, at 8.57 eV, is 1% below ωB97M-V's vertical ionisation energy without its spin–orbit shift. Its peak is 14% above that on Hartree–Fock's levels, and its rate at kT = 3 eV is 18% above theirs."}, "in_ωB97M-V": {"dipole_moment_D": 2.43, "mean_polarisability_Å³": 21.9}, "atoms_in_ωB97X-D3(BJ)_Å": "Fe 0.000 0.000 0.000; I 1.661 -0.364 1.863; I -1.435 -0.751 -1.935; C -0.417 2.039 0.123; O -0.642 3.136 0.186; C -1.371 -0.518 1.171; O -2.185 -0.855 1.871; C 1.436 0.199 -1.190; O 2.301 0.293 -1.904", "notes_on_the_results": {"doubts": ["The methods disagree on the spin of FeI2(CO)3: the singlet is lower in r²SCAN-D4 and B2GP-PLYP-D3(BJ), by up to 0.29 eV. The relaxed FeI2(CO)3 is taken as the triplet in every method.", "The quintet of FeI2(CO)3 lies too close to its triplet to be sure of its spin.", "In the reference determinant of B2GP-PLYP-D3(BJ), FeI2(CO)3⁺ at the neutral's structure is a mixture of spins (⟨S²⟩ is 4.09, against 3.75 for a pure quartet), which makes B2GP-PLYP-D3(BJ) less sure."]}, "run_times": ["ωB97X-D3(BJ) relaxations of a neutral species, with its vibrations, and its single points in four functionals and with spin–orbit coupling, and its ions at that structure, its Hartree–Fock orbitals and its dipole in small fields, in PySCF (9 atoms): 5,193 s on 8 vCPUs (AMD EPYC).", "ωB97X-D3(BJ) single points of a neutral and its cation, with the neutral's Hartree–Fock orbitals and G0W0 levels, in PySCF (9 atoms): 689 s on 8 vCPUs (AMD EPYC)."]}